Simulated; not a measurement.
{"formula": "IrAsTe", "space_group": "P2_13", "property": "elastic stiffness", "method": {"name": "r²SCAN, from the stresses under strains of about 1% with the atoms relaxed, at 0 K", "program": "dft", "known_error": "In our tests of r²SCAN on semiconductors and insulators without moments, the bulk modulus was typically 6% from the measured one (167 crystals), and the shear modulus 4%, mostly too high (57)."}, "notes": ["The constants are the independent ones, in Voigt's notation.", "The first three moduli are a polycrystal's, as Hill's means of Reuss's and Voigt's bounds, and they give the sound speeds and the Debye temperature. The hydrostatic bulk modulus is a single crystal's, in the limit of zero pressure. The minimum conductivity is Cahill's estimate of what vibrations alone would carry in the same solid fully disordered, at high temperature, and isn't the crystal's.", "An elastically stable crystal can still have unstable vibrations.", "The values leave out spin–orbit coupling."], "caution": "The crystal's structure or ground state is in some doubt; see the notes after the results.", "values": {"bulk_modulus_GPa": 152, "shear_modulus_GPa": 102, "young_modulus_GPa": 251, "poisson_ratio": 0.23, "elastically_stable": true, "elastic_constants_GPa": {"C11": 326, "C12": 65.0, "C44": 86.8}, "density_g_per_cm3": 11.0, "hydrostatic_bulk_modulus_GPa": 152, "bulk_modulus_bounds_GPa": [152, 152], "shear_modulus_bounds_GPa": [100, 104], "universal_anisotropy_index": 0.2, "bulk_over_shear_modulus": 1.49, "young_moduli_along_x_y_z_GPa": [304, 304, 304], "linear_compressibilities_along_x_y_z_per_TPa": [2.19, 2.19, 2.19], "longitudinal_sound_speed_km_per_s": 5.12, "transverse_sound_speed_km_per_s": 3.05, "mean_sound_speed_km_per_s": 3.38, "debye_temperature_K": 371, "minimum_lattice_thermal_conductivity_W_per_m_K": 0.85}, "measured": ["Measured on IrAsTe (pyrite-type derivative): density 11.19 g/cm³ (298 K, X-ray density)."], "structure": {"cell": {"a": 6.204}, "sites": [["Ir", "4a", 0.0111, 0.0111, 0.0111], ["As", "4a", 0.6221, 0.6221, 0.6221], ["Te", "4a", 0.3784, 0.3784, 0.3784]], "relaxed_in": "r²SCAN", "starting_structure": "a calculated one from the Materials Project"}, "ground_state": {"method": "r²SCAN", "program": "dft", "energy_above_hull_meV_per_atom": 0, "magnetic_order": "none"}, "notes_on_the_results": {"notes": ["The remaining notes are on the crystal's structure and ground state.", "Without spin–orbit coupling, a narrow gap in r²SCAN of a compound of Sb, Te, Hg or Tl can be too wide as well as too narrow."]}, "run_times": {"this_property": ["r²SCAN relaxation in a fixed cell for the elastic constants, 2 runs (12 atoms, 5×5×5 k-mesh, 4 steps): 29 to 32 s each on 16 vCPUs (AMD EPYC)."]}}